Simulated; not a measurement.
{"formula": "Li3PdNp2S6", "space_group": "C2/m", "property": "band gap", "method": {"name": "HSE06, without phonons or spin–orbit coupling", "program": "dft", "known_error": "We have no test on such magnets, and in our tests on four magnetic dioxides of actinides HSE06 missed the measured gap by 0.3 eV on average."}, "notes": ["Whether the gap is direct is judged in the zone of the magnetic cell, which is twice as large as the crystal's primitive cell and folds its bands.", "HSE06 with spin–orbit coupling isn't set up here for magnets.", "Spin–orbit coupling, which is left out, splits a partly filled f shell, and may change this gap markedly.", "The remaining notes are on the crystal's structure and ground state.", "A partly filled 5f shell has several states in r²SCAN, and a calculation can end in one that is up to 0.1 eV per atom above the lowest, with another gap and another ranking of the magnetic orders.", "The ground state's moments on neptunium are the spins alone, without the orbital moments that spin–orbit coupling brings. The real moments on neptunium, and their order, may be quite different, or they may vanish.", "r²SCAN puts the filled 5f levels of neptunium too high and the empty ones too low, so the real gap may be much wider than r²SCAN's.", "r²SCAN can choose the wrong magnetic order, or give one to a crystal that really has none."], "caution": "Some of these results are doubtful; see the notes after them.", "values": {"band_gap_eV": 1.38, "gap_type": "indirect", "least_direct_gap_eV": 1.45, "band_gap_with_spin_orbit_eV": null}, "structure": {"cell": {"a": 6.761, "b": 11.266, "c": 6.696, "beta": 111.74}, "sites": [["Li", "2a", 0, 0, 0], ["Li", "4g", 0, 0.3441, 0], ["Pd", "2d", 0, 0.5, 0.5], ["Np", "4h", 0, 0.1667, 0.5], ["S", "4i", 0.2325, 0, 0.773], ["S", "8j", 0.2518, 0.1624, 0.2606]], "relaxed_in": "r²SCAN", "starting_structure": "a calculated one from the Alexandria database"}, "ground_state": {"method": "r²SCAN", "program": "dft", "energy_above_hull_meV_per_atom": 90, "band_gap_eV": 0.46, "magnetic_order": "antiferromagnetic"}, "notes_on_the_results": {"notes": ["HSE06 can hold up moments and open a false gap in a compound of a 4d or 5d metal that is really a metal, as many ruthenates and molybdates are.", "The remaining notes are on the crystal's structure and ground state.", "A further run with spin–orbit coupling ended with markedly other moments than the ground state's, which may or may not be the coupling's doing."]}, "run_times": {"this_property": ["HSE06 single point with band energies, 2 runs (24 atoms, 18 k-points, bands at 8 k-points, spin-polarised): 13 to 18 min each on 16 vCPUs.", "PBEsol+U single point, 2 runs (24 atoms, 8 k-points, spin-polarised): 28 s to 5.3 min each on 4 vCPUs (Intel Xeon).", "PBEsol+U search for the lowest filling of the orbitals (24 atoms, 8 k-points, spin-polarised, light settings): 10 min on 4 vCPUs (Intel Xeon).", "Together these used 9.2 vCPU-hours."]}}